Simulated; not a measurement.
{"formula": "Fe2MnAl", "space_group": "P4/mmm", "property": "Bader charges", "method": {"name": "r²SCAN, with Bader's analysis of the density", "program": "our DFT code", "known_error": "In our tests on over 100 crystals, our DFT code's and VASP's mean charges of an element differed by 0.01 e in the median, and by about 0.3 e at most, in perchlorates, where our DFT code's match a calculation with all the electrons."}, "notes": ["A Bader charge is not an oxidation state: in a salt it's usually smaller, and in an alloy it also counts how the atoms share the space.", "Our own script averages the atoms' charges, and gives any maximum of the density on a bond between two like atoms of a non-metal or metalloid to those atoms.", "Electrons between the atoms, as in an electride, count as an atom's unless the density has a maximum there.", "The remaining notes are on the crystal's structure and ground state.", "r²SCAN puts the magnetic metals Cr, Fe and Co too low in energy beside many of their compounds, so one that has been made can seem unstable, most of all where that element is among its competing phases.", "r²SCAN can give a metal moments that are too large, or that the real one lacks, and can choose the wrong order."], "caution": "The crystal's structure or ground state is in some doubt; see the notes after the results.", "values": {"mean_charges_e": {"Fe": -0.39, "Mn": -0.3, "Al": 1.09}, "mean_basin_volumes_Å3": {"Fe": 13.8, "Mn": 13.9, "Al": 9.0}}, "structure": {"cell": {"a": 3.583, "c": 3.929}, "sites": [["Fe", "2e", 0, 0.5, 0.5], ["Mn", "1a", 0, 0, 0], ["Al", "1c", 0.5, 0.5, 0]], "relaxed_in": "r²SCAN", "starting_structure": "a calculated one from the Open Quantum Materials Database"}, "ground_state": {"method": "r²SCAN", "program": "our DFT code", "energy_above_hull_meV_per_atom": 37, "magnetic_order": "ferromagnetic"}, "notes_on_the_results": {"notes": ["The remaining notes are on the crystal's structure and ground state.", "The crystal's relaxation moved far from the starting structure.", "Another structure of this formula, one from the Materials Project in space group F-43m, lies 23 meV per atom below the crystal."]}, "run_times": {"this_property": ["Our DFT code, r²SCAN single point with Bader charges (4 atoms, 4,056 k-points, spin-polarised): 70 s on 4 vCPUs (AMD EPYC)."]}}